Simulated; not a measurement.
{"formula": "BaPd2In5", "space_group": "Immm", "property": "relaxed structure and formation energy", "method": {"name": "r²SCAN", "program": "dft", "known_error": "On alloys and other crystals with few anions or none in our tests, it missed measured formation enthalpies by 0.05 eV per atom and volumes by 1.5% on average. Its competing phases and elements may have used any of our builds. Put on one zero, their energies agreed within 0.13 meV per atom in nine of ten, but about one magnetic run in fifty ended in another state."}, "notes": ["A learned potential took the relaxation's first steps, and DFT finished it. No distortion of lower symmetry was looked for, except any that an order of spins or orbitals brings, so the crystal may be unstable against one.", "The hull is built from a list of measured and predicted phases of these elements, in the same method. Most of those were relaxed by a learned potential and then loosely by DFT, which in a few left the potential's cell as it was.", "In our tests the cohesive energies of 22 transition metals missed by 0.4 eV per atom on average, and a compound carries its elements' errors in proportion.", "The states at the Fermi level are averaged over about 0.1 eV.", "A label such as In1 counts that element's sites, in the structure's order.", "The formation energy is relative to bcc Ba, fcc Pd (ferromagnetic in r²SCAN, unlike the real metal; the moments lower that metal by about 10 meV per Pd atom) and tetragonal In.", "Our list of phases has no other structure of this formula, so none was compared."], "structure": {"cell": {"a": 4.484, "b": 7.948, "c": 10.982}, "sites": [["Ba", "2a", 0, 0, 0], ["Pd", "4j", 0.5, 0, 0.2626], ["In", "2d", 0.5, 0, 0.5], ["In", "8l", 0, 0.1933, 0.3449]], "relaxed_in": "r²SCAN", "before_relaxation": {"source": "a calculated one from the Alexandria database", "space_group": "Immm", "cell": {"a": 4.515, "b": 8.041, "c": 11.056}, "sites": [["Ba", "2a", 0, 0, 0], ["Pd", "4j", 0.5, 0, 0.2615], ["In", "2d", 0.5, 0, 0.5], ["In", "8l", 0, 0.194, 0.3461]]}}, "values": {"formation_energy_eV_per_atom": -0.595, "energy_above_hull_meV_per_atom": 0, "cohesive_energy_eV_per_atom": 3.37, "band_gap_eV": 0.0, "states_at_fermi_level_per_eV_per_atom": 0.29, "unenhanced_sommerfeld_coefficient_mJ_per_K2_per_mol_of_atoms": 0.69, "density_g_per_cm3": 7.84, "volume_Å3_per_atom": 24.46, "magnetic_order": "none", "dimensions_of_bonding": 3, "is_polar": false, "nearest_neighbours_Å": {"Pd–In": 2.61, "Ba–Pd": 3.65}, "neighbours": {"Ba": "4 Pd at 3.65 Å and 14 In (8 at 3.72, 2 at 3.97 and 4 at 4.09 Å)", "Pd": "7 In (1 at 2.61, 2 at 2.71 and 4 at 2.86 Å) and 2 Ba at 3.65 Å", "In1": "2 Pd at 2.61 Å (180° apart), 8 In at 3.21 Å and 2 Ba at 3.97 Å", "In2": "3 Pd (1 at 2.71 and 2 at 2.86 Å), 6 In at 3.07 to 3.41 Å and 3 Ba (2 at 3.72 and 1 at 4.09 Å)"}, "lowest_mixture_of_other_formulas": [{"formula": "Pd2In3", "space_group": "P-3m1", "share_of_atoms": 0.625, "formation_energy_eV_per_atom": -0.556, "structure_is_from": "the Materials Project"}, {"formula": "BaIn2", "space_group": "Imma", "share_of_atoms": 0.375, "formation_energy_eV_per_atom": -0.655, "structure_is_from": "the Materials Project"}], "energy_above_that_mixture_meV_per_atom": -2}, "notes_on_the_results": {"notes": ["The relaxed crystal is itself among the listed phases, one from Alexandria.", "No moments survive from a start with parallel spins."]}, "run_times": {"relaxation_and_ground_state": ["The learned potential PET-MAD, first guess at the structure, which DFT may not use (8 atoms): 14 s on 4 vCPUs (AMD EPYC).", "r²SCAN single point, 4 runs (8 atoms): from 7 s (45 k-points, spin-polarised) to 25 s (540 k-points) on 4 vCPUs (AMD EPYC), summing to 54 s.", "r²SCAN relaxation, 2 runs (8 atoms): 7 s (192 k-points, 5 steps) and 16 s (540 k-points, 4 steps) on 16 vCPUs (AMD EPYC).", "r²SCAN single point with band energies (8 atoms, 288 k-points, bands at 193 k-points): 13 s on 16 vCPUs (AMD EPYC).", "Together these used 14 vCPU-minutes."]}}